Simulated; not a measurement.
{"formula": "Ca3Ag4Bi4", "space_group": "Immm", "property": "orbital make-up of the electronic states", "method": {"name": "r²SCAN+rVV10, with Löwdin's projections of the states", "program": "our DFT code", "known_error": "In our tests on 61 crystals, our DFT code and VASP agreed within 0.05 eV on a centre and 1 point on a share nine times in ten, but another choice of orbitals often changes a share by 10 to 60% of itself, and typically moves a centre by 0.1 eV, or by 0.3 for an early metal's d and 0.7 for a metal's p."}, "notes": ["Our DFT code projects the states on free atoms' orbitals, made orthogonal by Löwdin's method, and our own script averages over energy, so counts and shares are approximate.", "A shell's centre is the mean energy of the middle 80% of its filled states, over all its element's atoms, and its marks are the means around their 10% and 90% points. Its count includes its share of the bonds, so a formally empty shell has one too.", "Energies are from the Fermi level, and states are counted down to −12 eV, or −17 for Bi 6s and Bi 6p. A shell may have gaps between its marks, so its centre is a mean and needn't be a level. Weight in a distant band can pull a mark far out, and the centre too.", "Densities of states are of both spins, and are converged to about 5%, except beside narrow peaks and in dips. Those at the Fermi level are averaged over about 0.1 eV, so beside a steep edge they take in its tail.", "The rest of the states lies in shells that aren't named, such as most elements' outer s, or in no orbital, as between the atoms. Most metals' empty p shells aren't projected on, so their neighbours' counts and shares take in part of that weight.", "The empty d shell of Ca is projected on for the shares, and not for the counts.", "The d shell of Ca is wide enough to take in part of the neighbours' states, so its weight at the Fermi level can be too high.", "These states are calculated without spin–orbit coupling, which would split Bi 6p."], "values": {"filled_shells": {"Ag 4d": {"electrons_per_atom": 9.9, "centre_eV": -5.23, "lower_mark_eV": -5.9, "upper_mark_eV": -4.2}, "Bi 6s": {"electrons_per_atom": 1.8, "centre_eV": -11.43, "lower_mark_eV": -12.1, "upper_mark_eV": -7.0}, "Bi 6p": {"electrons_per_atom": 4.3, "centre_eV": -2.81, "lower_mark_eV": -5.7, "upper_mark_eV": -0.9}}, "states_at_the_fermi_level_per_eV_per_atom": 0.22, "mean_states_per_eV_per_atom_in_ranges_from_the_fermi_level": {"−1.5 to 0 eV": 0.32, "−0.3 to 0 eV": 0.23, "0 to 0.3 eV": 0.22, "0 to 1.5 eV": 0.32}, "shares_at_the_fermi_level_percent": {"Bi 6p": 64, "Ca 3d": 17, "Ag 4d": 8, "Bi 6s": 2, "the rest": 8}, "states_at_the_fermi_level_per_eV_per_atom_of_its_element": {"Ca 3d": 0.14, "Ag 4d": 0.05, "Bi 6s": 0.013, "Bi 6p": 0.38}}, "structure": {"cell": {"a": 4.772, "b": 7.628, "c": 15.781}, "sites": [["Ca", "2a", 0, 0, 0], ["Ca", "4j", 0.5, 0, 0.3727], ["Ag", "8l", 0, 0.3045, 0.3263], ["Bi", "4h", 0, 0.2067, 0.5], ["Bi", "4i", 0, 0, 0.217]], "relaxed_in": "r²SCAN+rVV10", "starting_structure": "a calculated one from the Alexandria database"}, "ground_state": {"method": "r²SCAN+rVV10", "program": "our DFT code", "energy_above_hull_meV_per_atom": 59, "magnetic_order": "none"}, "notes_on_the_results": {"notes": ["Within 1.5 eV of the Fermi level the density of states, per eV and atom and averaged over about 0.1 eV, is highest (0.66) at +1.35 eV. Within 1.5 eV of the Fermi level it is lowest (0.12) at +0.55 eV."]}, "run_times": {"this_property": ["Our DFT code, r²SCAN+rVV10 single point with density of states, 2 runs (11 atoms, 8×8×8 k-mesh, 15×15×15 k-mesh for the density of states): 66 to 88 s each on 16 vCPUs (AMD EPYC).", "Of these, the runs added for the analysis of the shells (methods run: r²SCAN+rVV10) used 18 vCPU-minutes.", "Of these, the runs added for the analysis of the Fermi level (methods run: r²SCAN+rVV10) used 23 vCPU-minutes.", "A calculation may also rest on runs that weren't added for it."]}}